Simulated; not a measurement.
{"formula": "AgAuSe", "space_group": "Cmcm", "property": "refractive index and optical absorption", "method": {"name": "r²SCAN by independent particles, moved to HSE06's gap, without excitons, local fields, phonons or spin–orbit coupling", "program": "dft", "known_error": "In our tests on 54 crystals with direct gaps over 1.2 eV, it missed the refractive index measured below the gap by 3% on average, while Abbe numbers were about a quarter too high, and absorption near the edge was often only half the measured."}, "notes": ["If p, d or f levels of Au form a band edge, spin–orbit coupling mixes them, which can brighten a weak or forbidden transition, though not one that parity forbids, and can shrink the spread between polarisations.", "The onsets share the error of HSE06's gap. In our tests on 80 compounds of Cu or Ag, HSE06 missed the measured gap by 0.35 eV on average, and was usually too narrow.", "Coordinates of k are in the reciprocal axes of the conventional cell.", "The remaining notes are on the crystal's structure and ground state.", "r²SCAN puts Cu's and Ag's filled d levels too high, so such a compound's gap is typically 0.6 to 1.1 eV too narrow, and can close."], "caution": "Some of these results are doubtful; see the notes after them.", "values": {"refractive_index_at_long_wavelengths": 2.95, "electronic_permittivity": 8.72, "refractive_index_at_589_nm": 3.39, "refractive_index_at_589_nm_by_polarisation": {"along a": 3.34, "along b": 3.45, "along c": 3.38}, "birefringence_at_long_wavelengths": 0.088, "birefringence_at_589_nm": 0.111, "abbe_number": null, "onset_of_direct_absorption_at_1_per_μm_eV": 1.21, "onset_above_band_gap_eV": 0.06, "onset_of_direct_absorption_at_10_per_μm_eV": 2.61, "direct_absorption_at_589_nm_per_μm": 1.2, "efficiency_of_an_ideal_solar_cell_0.5_μm_thick_by_direct_absorption_percent": 22.7}, "structure": {"cell": {"a": 4.632, "b": 8.324, "c": 7.41}, "sites": [["Ag", "4c", 0, 0.4753, 0.25], ["Au", "4a", 0, 0, 0], ["Se", "4c", 0, 0.8076, 0.25]], "relaxed_in": "r²SCAN", "starting_structure": "a calculated one from the Alexandria database"}, "ground_state": {"method": "r²SCAN", "program": "dft", "energy_above_hull_meV_per_atom": 22, "magnetic_order": "none"}, "notes_on_the_results": {"notes": ["Every transition is moved up by 0.49 eV, which makes the least direct gap 1.18 eV, as in HSE06. The band gap in HSE06 is 1.15 eV, and without phonons nothing is absorbed between the two.", "The transition across r²SCAN's least direct gap, at a point near k = (0, 0.11, 0), is weak: its Kane energy 2|p|²/m is 0.47 eV, as a mean over polarisations (1.4 along a, 0.00 along b and 0.00 along c). The first transition at that point whose mean Kane energy is 1 eV or more lies 1.24 eV higher.", "Some polarisation reaches 1 per μm at 1.18 eV, and at 2.58 eV all of them do, a spread of 1.40 eV. By axis, it is first reached at 1.18 eV along a, 1.61 eV along b and 2.58 eV along c. In between, the strongest absorption falls back to 1.2 per μm, at 1.73 eV.", "Up to 8 eV, the mean ε₂, smoothed by 0.1 eV, has peaks of 0.48 at 1.3 eV and 13 at 3.6 eV.", "Light of 589 nm lies above the direct gap, so the index there is the real part of a complex one, which we haven't tested and which can change fast with the wavelength. The mean index rises by 0.6952 from 656 to 486 nm, for an Abbe number of 3.4, which doesn't count, since the crystal absorbs at or near those wavelengths.", "Sunlight (AM1.5G) offers 42.4 mA/cm² above the band gap of 1.15 eV, of which a film 500 nm thick on a mirror, with no reflection at its front, absorbs 29.0. With only the radiative loss of a perfect absorber with that gap, a film's efficiency would be 22.7%.", "The remaining notes are on the crystal's structure and ground state.", "Another structure of this formula, one from Alexandria in space group C2/m, lies 15 meV per atom below the crystal."]}, "run_times": {"this_property": ["HSE06 single point with band energies (6 atoms, 108 k-points, bands at 6 k-points): 15 s on 16 vCPUs (AMD EPYC).", "HSE06 single point (6 atoms, 108 k-points): 12 s on 16 vCPUs (AMD EPYC).", "r²SCAN single point with independent-particle optics (6 atoms, 240 k-points, 120-point k-mesh for the optics, 81 bands, k·p interpolation between the k-points): 41 s on 4 vCPUs (AMD EPYC).", "r²SCAN single point with independent-particle optics (6 atoms, 240 k-points, 1 k-point for the optics, 10 empty bands): 15 s on 4 vCPUs (AMD EPYC).", "Together these used 11 vCPU-minutes."]}}